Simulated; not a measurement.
{"formula": "Ga5P3Se3", "space_group": "Pmm2", "property": "point defect", "of": {"defect": "Mn on Ga's site", "site_is_one_of": [["Ga", "1a", 0, 0, 0], ["Ga", "2g", 0, 0.3365, 0.0084], ["Ga", "2h", 0.5, 0.1632, 0.4969]]}, "method": {"name": "HSE06 supercell at one k-point, with the atoms held where r²SCAN left them after a search in PBEsol, and corrected for its size", "program": "VASP 6.6.1, with our DFT code for the band gap and the permittivities, and pydefect 0.10.1 for the correction", "known_error": "Twelve levels of V to Ni in five semiconductors, none an oxide or halide, lay 0.2 eV too near the valence band on average and up to 0.75."}, "notes": ["Charges from +4 to −2 were calculated, in a supercell of 55 atoms whose images lie 9.5 Å apart. There, at one mean-value k-point, away from Γ, VASP relaxed 44 defect structures with PBEsol, and then, with r²SCAN, the best at each charge that the defect held. A relaxation stops, often at its first step in the second functional, once it is predicted to gain under 4 meV more in the first or 8 meV in the second, and that gain is counted. One that runs out of steps may have up to 50 meV left. The size correction (after Kumagai and Oba) uses a static permittivity of 10.4 to 11.9 by axis.", "Only the nearest neighbours are listed, so longer bonds may be left out."], "structure": {"cell": {"a": 3.86, "b": 11.578, "c": 5.509}, "sites": [["Ga", "1a", 0, 0, 0], ["Ga", "2g", 0, 0.3365, 0.0084], ["Ga", "2h", 0.5, 0.1632, 0.4969], ["P", "1c", 0.5, 0, 0.7516], ["P", "2g", 0, 0.1667, 0.2493], ["Se", "1b", 0, 0.5, 0.2591], ["Se", "2h", 0.5, 0.3412, 0.7306]], "relaxed_in": "r²SCAN", "starting_structure": "a calculated one, made by putting other elements into a structure from the Materials Project or the Crystallography Open Database and relaxing it with the learned potential PET-OMat"}, "values": {"host_band_gap_eV": 1.59, "stable_charges": [0, -1], "transition_levels": [{"charges": "0/-1", "above_valence_band_eV": 0.43, "below_conduction_band_eV": 1.16}]}, "ground_state": {"method": "r²SCAN", "program": "our DFT code", "energy_above_hull_meV_per_atom": 6, "magnetic_order": "none"}, "notes_on_the_results": {"notes": ["VASP then ran HSE06 on three of the defect's structures and on the perfect cell, with the atoms held. Those are the states that were stable in r²SCAN or might become so, with any other spin that lay lowest in PBEsol but that neither of the two could hold, and the hybrid hasn't tested any other charge. The valence-band top is the perfect cell's highest level, moved by r²SCAN's step from its k-point to the true top, and the gap of 1.6 eV is HSE06's by our DFT code.", "As the Fermi level rises through the gap, the defect's charge goes from 0 to −1. (0/−1) lies 0.43 eV above the valence-band top and 1.16 eV below the conduction-band bottom. No positive state was found to be stable in the gap.", "Counting from the valence-band top, the study from r²SCAN's energies, in the same gap, has (0/−1) at 0.51 eV.", "At a charge of 0, with four unpaired electrons and 85% of the atoms' spin on one Mn, it has 3 Se at 2.40 to 2.50 Å and 1 P at 2.45 Å, where Ga had 3 Se at 2.34 to 2.46 Å and 1 P at 2.37 Å. At a charge of −1, with five unpaired electrons and 97% of the atoms' spin on one Mn, it has 3 Se at 2.43 to 2.53 Å and 1 P at 2.44 Å, where Ga had 3 Se at 2.34 to 2.46 Å and 1 P at 2.37 Å.", "It didn't settle on every site, so a lower one may have been missed. Where Mn has a partly filled d or f shell, its levels are less sure, since its structures and spins come from semilocal functionals, and a hybrid too can misplace such a shell.", "The remaining notes are on the crystal's structure and ground state.", "At its size, the gap in r²SCAN is typically 20 to 40% too narrow, by our tests, and can be under half the real one."]}, "run_times": {"this_property": ["Our DFT code, r²SCAN single point (11 atoms, 32 k-points): 10 s on 4 vCPUs (AMD EPYC).", "Our DFT code, HSE06 single point with band energies (11 atoms, 64 k-points, bands at 4 k-points): 1.8 min on 16 vCPUs (AMD EPYC).", "Our DFT code, r²SCAN single point with band energies (11 atoms, 72 k-points, bands at 4 k-points): 13 s on 4 vCPUs (AMD EPYC).", "Our DFT code, r²SCAN DFPT Γ-point phonons, permittivity and Born charges with their ground state (11 atoms, 100 k-points, 384-point k-mesh for the density and further k-points of its own for the field's response): 87 s on 16 vCPUs (AMD EPYC).", "pydefect, finite-size charge corrections, 48 runs: 2 to 4 s each on 4 vCPUs (AMD EPYC), summing to 2.0 min.", "Its runs, timed or not, include those on the perfect crystal, and the semilocal search for the defect's structures."]}}